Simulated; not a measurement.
{"formula": "V2FeNiIr2Al2", "space_group": "P-4m2", "property": "magnetocrystalline anisotropy and orbital moments", "method": {"name": "r²SCAN with spin–orbit coupling, in the projected form, by second variation, summed by tetrahedra", "program": "dft", "known_error": "On 20 ferromagnetic metals in our tests, given their measured structures and orders, it had the measured easy direction for 16 and the anisotropy constant within a factor of two for 10, but another order can reverse its sign. r²SCAN has no unique form for spins that can tilt. On 60 random magnets with small cells, in the DFT code but with smearing, older PAW data and coarser k-meshes, the spin–orbit part in its multicollinear form, which we trust less, differed from the projected form's by a median of 21%, and had the other sign for 6. In the projected form, second variation came within 10% of self-consistent runs for 56 of the 58 of those that had both."}, "notes": ["The anisotropy field is 2K/M, the magnetic hardness is √(K/μ₀M²), and the bound on the energy product is for a coercivity as large as that field.", "With so heavy an element, second variation can be a third off a self-consistent result.", "The anisotropy is for 0 K, and includes the dipolar energy. We haven't tested the orbital moments against measurements.", "An element's sites are numbered as they come in the structure.", "The remaining notes are on the crystal's structure and ground state.", "r²SCAN puts the magnetic metals Cr, Fe and Co too low in energy beside many of their compounds, so one that has been made can seem unstable, most of all where that element is among its competing phases.", "r²SCAN can give a metal moments that are too large, or that the real one lacks, and can choose the wrong order."], "caution": "The crystal's structure or ground state is in some doubt; see the notes after the results.", "structure": {"cell": {"a": 4.155, "c": 6.032}, "sites": [["V", "2g", 0, 0.5, 0.2406], ["Fe", "1a", 0, 0, 0], ["Ni", "1c", 0.5, 0.5, 0.5], ["Ir", "1b", 0.5, 0.5, 0], ["Ir", "1d", 0, 0, 0.5], ["Al", "2g", 0, 0.5, 0.7451]], "relaxed_in": "r²SCAN", "starting_structure": "a calculated one from the Open Quantum Materials Database"}, "values": {"anisotropy_constant_MJ_per_m3": 0.68, "anisotropy_energy_meV_per_magnetic_atom": 0.11, "easy_axis": "c", "direction_is_clear_of_the_k_point_error": true, "anisotropy_field_T": 8.2, "magnetic_hardness_parameter": 4.42, "bound_on_the_energy_product_kJ_per_m3": 9, "spin_magnetisation_T": 0.21, "orbital_moments_μB": {"spins along c": {"V": 0.004, "Fe": 0.027, "Ni": 0.021, "Ir1": 0.016, "Ir2": 0.009}, "spins along a": {"V": -0.004, "Fe": 0.025, "Ni": 0.02, "Ir1": 0.013, "Ir2": 0.0}}}, "ground_state": {"method": "r²SCAN", "program": "dft", "energy_above_hull_meV_per_atom": 72, "magnetic_order": "ferrimagnetic"}, "notes_on_the_results": {"notes": ["In the calculated order, spins are opposed in half of the Fe–V pairs at 2.53 Å and in none of the Ni–V pairs at 2.60 Å. The real crystal's pattern can be another.", "Spin–orbit coupling is added to the collinear state by second variation. In r²SCAN the spin moments within atomic spheres are V 0.50; Fe 2.35 and −2.28; Ni 0.68; Ir2 0.19 and 0.02 μB. The magnetic atoms are taken to be those of V, Fe and Ni.", "The easy axis is c. Spins at right angles to it, along a, cost 0.111 meV per magnetic atom more, so K = 0.68 MJ/m³, to within about 0.05 from the k-points and how they are summed.", "In meV per magnetic atom, the energy along a less that along c is made of +0.115 from spin–orbit coupling in second variation with smearing, −0.006 from removing the smearing and +0.002 from the dipolar fields between the atoms (without a sample's shape). Half the change in each element's spin–orbit energy is V +0.009, Fe −0.018, Ni +0.001, Ir +0.129, Al −0.001. That splits what two elements cause together equally between them, and would add up to the first part if second order were exact.", "Orbital moments are means over a site's atoms, projected on orthogonalised (Löwdin) atomic orbitals, in second variation, and positive where parallel to the atom's spin.", "The dipolar part is summed over the spin density of the run without spin–orbit coupling. It leaves out each atom's field on itself, taking an atom to be all the points that lie nearest to it.", "In its projected form, r²SCAN sees the spin density only along the direction that is being tested, so a tilt of the spins away from that direction has no exchange field.", "The finest k-mesh has 5,832 points. The directions' energies are summed on it by tetrahedra, which have no smearing but converge more slowly with the k-mesh. The density, the spin and orbital moments and the elements' shares have a Gaussian smearing of 0.1 eV. The PAW data and the cutoff, of 627 eV, are the defaults of the DFT code.", "The remaining notes are on the crystal's structure and ground state.", "In its magnetic order, a distortion shifts atoms by up to 0.01 Å, which is averaged out in the structure that is given."]}, "run_times": {"this_property": ["r²SCAN single point (16 atoms, 216 k-points, spin-polarised): 49 s on 8 vCPUs (Intel Xeon).", "NumPy and SciPy, dipolar sum over the spin density: 9 s on 8 vCPUs (Intel Xeon).", "r²SCAN single point with force-theorem magnetic anisotropy, continued from the converged state, 2 runs (16 atoms, 216 k-points, spin-polarised): 8.0 min (1,728-point k-mesh for the non-self-consistent bands) and 16 min (5,832-point k-mesh for the non-self-consistent bands) on 8 vCPUs (Intel Xeon).", "Together these used 3.4 vCPU-hours."]}}